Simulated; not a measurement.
{"formula": "Sr5(PO4)3F", "space_group": "P6_3/m", "property": "barrier to an ion's migration", "of": {"ion": "F", "charge": -1, "mechanism": "vacancy", "path": "the easiest"}, "method": {"name": "HSE06 in a supercell, on paths from nudged elastic bands in the learned potential PET-MAD", "program": "The DFT code, with UPET 0.3.1 and ASE 3.30 for the paths", "known_error": "In our tests on 21 barriers of charged defects in insulators, nearly all of them vacancies, HSE06 missed the measured one by 0.16 eV on average and was too low in 17, where r²SCAN missed by 0.13 eV."}, "notes": ["The barrier is the least energy, above the lowest form of one isolated vacancy, at which the hops that were found join into an endless path. The energy to make the vacancy, its binding to other defects, and zero-point motion are left out.", "The potential's own figures and the size corrections come from structures that the learned potential PET-MAD relaxed and DFT didn't. The potential was trained on r²SCAN, and has no notion of charge.", "Each energy has its own size correction, for the strain between the defect and its periodic copies, which the potential finds in a cell of 252 atoms.", "HSE06 samples the supercell's whole zone with one special k-point.", "The search follows a limited number of forms and hops, and can miss a lower path.", "Fixed settings of the search for hops, unless a run says otherwise: BFGS relaxes the defect's forms to 0.015 eV/Å or for 150 steps, whichever comes first. Each hop is first relaxed halfway along, in up to 5 of the roomiest ways past the atoms in between. Only hops that may bear on a barrier, and a few more, get a band, by one of those ways. Another way gets one only if its middle lies below that band's top, so a lower way can be missed. A band starts with 5 to 9 images between its ends, and has springs of 1 eV/Å² and the improved tangent. FIRE moves it to 0.3 eV/Å or for 25 steps, and then, with its top image climbing and looser limits for the others, to 0.04 eV/Å or for 80 steps. A band that passes a resting place is split there. A top image that hasn't settled is then moved on its own, by BFGS. A hop is given up if its ends relax to other places, if over 0.12 eV/Å is left on its top image, or if an atom jumps over 2.2 Å between images. In a larger cell BFGS relaxes each form and saddle to 0.01 eV/Å or for 110 steps, with a saddle kept from moving along its unstable mode, or along its band if none is found. It counts as lost there if its fastest atom's distance to one of its 4 nearest neighbours changes by over 0.3 Å. Any band still running 120 minutes into the search is stopped, and so is any relaxation at 180 minutes.", "Fixed settings of the denser bands in PET-MAD: up to 12 hops that still have no saddle, and may decide the easiest path or the barrier that was asked for, get such bands from two starts, and keep the lower. Those have 7 to 35 images between their ends, whatever number the run has set, and springs of 5 eV/Å². FIRE moves them whole for up to 250 steps, and only then do their top images climb, by BFGS. They are given up 220 minutes into the search, and in this potential the search's other two limits on time are 180 minutes longer than usual.", "Fixed settings of DFT's correction of a hop: it takes up to 10 quasi-Newton steps, which start from the potential's force constants and move no atom over 0.2 Å. They end once the next is predicted to change the energy by under 0.02 eV, or 0.06 after the last that is allowed, and that change is added. A saddle whose first forces reach 0.15 eV/Å (rms) is also tested by a step off it, if any step is left. HSE06 takes its own such steps after the semilocal functional's, from that one's geometry and force constants wherever it has settled the cell.", "The remaining notes are on the crystal's structure and ground state.", "The gap in r²SCAN is typically 20 to 30% too narrow, by our tests."], "values": {"barrier_eV": 0.5, "path_crosses_the_crystal": "along c", "hops_calculated_in_DFT": [{"between": "two F sites", "length_Å": 3.65, "direction": "along c", "saddle_above_the_lowest_form_eV": 0.5}], "neighbours_of_the_moving_ion": {"at_the_limiting_saddle": "6 Sr at 3.04 Å and 6 O at 3.21 Å", "nearest_other_atom_there": "O at 4.06 Å", "nearest_Sr_there_had_they_not_moved": "3.02 Å", "nearest_Sr_when_it_is_on_its_lattice_site": "3 at 2.41 Å"}, "size_correction_in_the_barrier_eV": -0.07, "by_the_learned_potential_alone": {"barrier_eV": 0.61, "energies_along_the_limiting_hop_without_size_correction_eV": [0.0, 0.05, 0.24, 0.55, 0.68, 0.49, 0.19, 0.04, 0.0], "limiting_hop_bows_by_Å": 0.0}}, "structure": {"cell": {"a": 9.725, "c": 7.299}, "sites": [["Sr", "4f", "1/3", "2/3", -0.0003], ["Sr", "6h", 0.0143, 0.2545, 0.25], ["P", "6h", 0.4001, 0.3679, 0.25], ["O", "6h", 0.1494, 0.6688, 0.25], ["O", "6h", 0.5362, 0.1197, 0.25], ["O", "12i", 0.0845, 0.3448, 0.5789], ["F", "2a", 0, 0, 0.25]], "relaxed_in": "r²SCAN", "starting_structure": "a measured one from the Crystallography Open Database"}, "ground_state": {"method": "r²SCAN", "program": "dft", "energy_above_hull_meV_per_atom": 0, "magnetic_order": "none"}, "notes_on_the_results": {"notes": ["The supercell has 84 atoms and repeats every 9.7 Å, with the crystal's lattice held. The vacancy is made by removing F⁻, against a uniform background charge, so no polaron goes with it. The lattice is r²SCAN's, and HSE06's own could give another barrier. The potential has no notion of charge, so its own energies may be those of another charge.", "For comparison, r²SCAN by the DFT code puts the limiting saddle 0.44 eV above the same form of the vacancy, with the same correction for the cell's size, where HSE06 has 0.50.", "On the vacancy as r²SCAN had relaxed it, HSE06 found forces of 0.16 eV/Å (rms), and took 1 step, which moved atoms by up to 0.02 Å. On the saddle as r²SCAN had relaxed it, HSE06 found forces of 0.18 eV/Å (rms), and took 1 step, which moved atoms by up to 0.04 Å.", "In the supercell the potential has 0.68 eV for the saddle that limits its own easiest path, and on the same structures, with no atom moved, a second potential, PET-OMat, has 0.47 eV."]}, "run_times": {"this_property": ["HSE06 single point, 6 runs: from 18 s (42 atoms, 2×2×2 k-mesh) to 59 s (83 atoms, 1 k-point, charged cell) on 16 vCPUs (AMD EPYC), summing to 4.6 min.", "r²SCAN single point, 5 runs: from 14 s (42 atoms, 2×2×2 k-mesh) to 29 s (83 atoms, 1 k-point, charged cell) on 4 vCPUs (AMD EPYC), summing to 2.0 min.", "The learned potential PET-MAD, relaxations and nudged elastic bands for a vacancy's hops, then single points of the smaller cell in PET-OMat (83 atoms, at least 1 path, minima and saddles relaxed again with 251 atoms): 3.4 min on 16 vCPUs (AMD EPYC).", "The learned potential PET-MAD, finite-difference Hessian to precondition DFT's steps, 2 runs (83 atoms): 2.1 min each on 4 vCPUs (AMD EPYC).", "Together these used 2.5 vCPU-hours."]}}